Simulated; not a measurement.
{"formula": "FeAl", "space_group": "P4/mmm", "property": "thermal expansion", "method": {"name": "the quasi-harmonic approximation to first order (Grüneisen's relation), by finite displacements in r²SCAN", "program": "The DFT code for the forces and stresses, with our own scripts for the phonons and their sums", "known_error": "In our test of r²SCAN on 24 metals, mostly elements, which left out unsettled results, the mean coefficient near 300 K was typically 10% from the measured one, and nine in ten were within 27%."}, "notes": ["Wavevectors q are in the reciprocal axes of the conventional cell.", "The remaining notes are on the crystal's structure and ground state.", "A real form can lie above another if it is made at high pressure or temperature. DFT can also misrank two forms, as r²SCAN puts rutile above anatase, and hcp Co above bcc.", "r²SCAN puts the magnetic metals Cr, Fe and Co too low in energy beside many of their compounds, so one that has been made can seem unstable, most of all where that element is among its competing phases.", "r²SCAN can give a metal moments that are too large, or that the real one lacks, and can choose the wrong order."], "caution": "Some of these results are doubtful; see the notes after them.", "values": {"mean_linear_expansion_at_300_K_1e-6_per_K": null}, "structure": {"cell": {"a": 3.052, "c": 2.711}, "sites": [["Fe", "1a", 0, 0, 0], ["Al", "1d", 0.5, 0.5, 0.5]], "relaxed_in": "r²SCAN", "starting_structure": "a measured one from the Crystallography Open Database"}, "ground_state": {"method": "r²SCAN", "program": "dft", "energy_above_hull_meV_per_atom": 45, "magnetic_order": "antiferromagnetic"}, "notes_on_the_results": {"notes": ["The expansion isn't settled, since at the wavevectors that were sampled some modes change so steeply with strain that by 300 K the terms which this first-order theory leaves out are large. The mode most at fault lies at 35 cm⁻¹, with 68% of its kinetic energy on Fe, and has a Grüneisen parameter of 14.2. Taken at face value it gives a mean linear coefficient of 10.3 × 10⁻⁶/K. The numbers that follow may be far off, and aren't counted as results. The phonons are frozen waves at 12 special wavevectors, in supercells of up to 24 atoms, with the crystal pulled and pushed by up to 0.8%. The wavevectors were chosen by the learned potential PET-OMat, which gives 11.4 × 10⁻⁶/K for the mean coefficient, on a structure that the potential relaxed and DFT didn't.", "At 300 K the mean linear coefficient is 10.3 × 10⁻⁶/K: −7.3 across c and 45.4 along c. The mean coefficient is 4.1 at 100 K, 8.8 at 200 K and 10.8 at 400 K. By 500 K its length along an axis has changed by over 1.7%, beyond which this first-order theory isn't trusted. At face value, and if the crystal stays solid, it gives 11.0 at 500 K, 10.9 at 700 K, 10.5 at 1000 K, 10.1 at 1300 K and an average of 10.8 from 300 to 1000 K, which isn't counted as a result. The modes and the stiffness are kept as at 0 K, so above 300 K a real crystal's coefficient usually rises further than these do.", "At 300 K the coefficient is the mean Grüneisen parameter, 1.02, times the heat capacity, 2.94 J/(K cm³), over three times the bulk modulus, 97.0 GPa by Reuss's bound, all at the volume that zero-point motion gives at 0 K. The first two multiply to the thermal pressure coefficient, by which the pressure rises at fixed volume: 2.99 MPa/K. The full quasi-harmonic approximation, which lets the crystal soften as it swells, runs away by 300 K. Here the full approximation takes each frequency as a straight line in the strain. In our test on seven cubic crystals, a fifth to a third of its rise over the first-order value came from that simplification.", "The lowest third of the modes, at 134 cm⁻¹ on average and with 79% of their kinetic energy on Fe, have a Grüneisen parameter of 0.68, and add 2.5 × 10⁻⁶/K to the mean coefficient. For the middle third (254 cm⁻¹, 50% on Fe) those are 1.30 and 4.3, and for the highest (337 cm⁻¹, 79% on Al) 1.35 and 4.1. Each parameter may be off by 0.4 or more. The electrons add −0.5 × 10⁻⁶/K to the mean coefficient.", "Modes with a negative Grüneisen parameter, which stiffen as the crystal swells, take 4.2 × 10⁻⁶/K from the mean coefficient, which is 29% of what the rest adds. They lie at 71 cm⁻¹ on average, with 82% of their kinetic energy on Fe.", "If the cell were held, the thermal pressure would grow by 2.86 across c and 9.61 along c, in MPa/K. The compliances that turn that into strain, at the volume of 0 K, are S₁₁ + S₁₂ = 8.27, S₁₃ = −3.22 and S₃₃ = 6.64 per TPa.", "Zero-point motion changes the static crystal's volume by +0.74%, and warming to 300 K by a further +0.53%, which makes 12.79 Å³ per atom. That takes the bulk modulus from the static crystal's 98.4 GPa to 90.8. The heat capacity at 300 K is 22.5 J/(K·mol of atoms) at constant volume, and 22.7 at constant pressure. Of each, 0.4 is the electrons'.", "The calculated modes' frequencies follow, in cm⁻¹ at the volume of 0 K, with each one's Grüneisen parameter under an even pressure in brackets. At q = (1/6, 1/6, 0), which stands for 7.4% of the zone: 40 (13), 108 (1.63), 163 (0.85), 293 (1.62), 303 (1.25), 345 (1.46). At q = (1/2, 1/6, 0), which stands for 7.4% of the zone: 158 (2.38), 191 (2.04), 191 (1.97), 259 (1.45), 305 (1.19), 315 (1.47). At M, which stands for 1.9% of the zone: 2 × 109 (4.93), 203 (2.25), 272 (1.36), 2 × 362 (1.67). At q = (1/6, 1/6, 1/6), which stands for 14.8% of the zone: 92 (2.91), 107 (−0.66), 202 (1.32), 285 (0.98), 325 (1.43), 336 (1.46). At q = (1/2, 1/6, 1/6), which stands for 14.8% of the zone: 145 (0.58), 187 (1.63), 195 (2.06), 291 (1.14), 320 (1.41), 321 (1.42). At q = (1/2, 1/2, 1/6), which stands for 3.7% of the zone: 2 × 132 (3.51), 190 (1.35), 304 (1.01), 2 × 352 (1.67). At q = (1/6, 1/6, 1/3), which stands for 14.8% of the zone: 117 (−2.49), 170 (1.45), 220 (1.05), 309 (1.35), 311 (1.47), 357 (0.78). At q = (1/2, 1/6, 1/3), which stands for 14.8% of the zone: 81 (−6.77), 201 (1.07), 222 (1.68), 299 (1.25), 336 (1.72), 368 (0.98). At q = (1/2, 1/2, 1/3), which stands for 3.7% of the zone: 168 (0.35), 2 × 194 (2.09), 2 × 327 (1.66), 359 (0.60). At q = (1/6, 1/6, 1/2), which stands for 7.4% of the zone: 95 (2.15), 224 (1.53), 233 (0.98), 282 (1.43), 310 (1.60), 384 (0.70). At q = (1/2, 1/6, 1/2), which stands for 7.4% of the zone: 35 (−11), 217 (0.85), 244 (1.48), 297 (1.33), 337 (1.91), 392 (0.85). At A, which stands for 1.9% of the zone: 121 (4.58), 2 × 239 (2.00), 2 × 301 (1.63), 385 (0.54).", "In DFT the crystal has no imaginary mode at the wavevectors that were calculated for these numbers, near the volume that zero-point motion gives it. The electrons are smeared by 0.25 eV, which can hide an instability that comes from states near the Fermi level. The crystal is stable throughout the zone in the learned potential PET-OMat, on a structure that the potential relaxed and DFT didn't. In a metal the axes are much less sure than their mean. Left out are defects, melting and other changes of phase, and any anharmonicity beyond the modes' shift with strain. The spins are held in their order of 0 K at every temperature, so the change of volume as that order is lost, as in Invar, is left out too, as is their heat capacity. Heat's excitation of an ion's low-lying d or f levels isn't calculated, so where such levels are unequally filled the axes can be far off.", "A separate calculation of its harmonic spectrum, by frozen waves, found no imaginary mode at its own wavevectors.", "The remaining notes are on the crystal's structure and ground state.", "The crystal's relaxation began in space group Pm-3m with 2 atoms in the primitive cell, and didn't keep that symmetry.", "Another structure of this formula, one built by analogy with a form of FeGa, in space group R-3m, lies 34 meV per atom below the crystal."]}, "run_times": {"this_property": ["The learned potential PET-OMat, relaxation, and quasi-harmonic phonons in supercells (2-atom unit cell): 31 s on 4 vCPUs (Intel Xeon).", "r²SCAN single point, 14 runs (4 atoms, spin-polarised): from 15 s to 22 s (both of those: 4,114 k-points) on 4 vCPUs (AMD EPYC), summing to 4.2 min.", "r²SCAN single point, 60 runs (spin-polarised): from 8 s (8 atoms, 240 k-points) to 43 s (24 atoms, 96 k-points) on 16 vCPUs, summing to 24 min.", "Together these used 6.7 vCPU-hours."]}}